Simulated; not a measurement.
{"formula": "GaAlSb2", "space_group": "P-4m2", "property": "a dopant's or impurity's charge states, levels and formation energy", "of": {"defect": "Pd on Al's site"}, "series": ["Guests on Al's site in GaAlSb2 (P-4m2)", "Pd on Al's site in different crystals"], "results": {"r²SCAN+rVV10": {"method": {"name": "r²SCAN+rVV10 supercell at one k-point, searched from several starting structures in PBEsol, corrected for its size, and set against HSE06's band edges, with the energies of the states that are stable or nearly so from a larger supercell of 96 atoms at four k-points", "program": "VASP 6.6.1 for the supercells and the alignment of the band edges, and our DFT code for the host's permittivities, gap in HSE06 and competing phases, with our own scripts for the search, the relaxations and the size correction", "known_error": "As it's run here, against 33 measured levels of 4d and 5d metals on a site (21 in Si or Ge), this method was 0.18 eV off on average, or 14% of the gap (35% at worst), and mostly too high, where guessing mid-gap is 26% off. Any that it didn't find in the gap (5) count as at its edge. That passed our mark. The tests of the method as it's run here weren't blind: the calculation, and our rules for which values count, were refined after results on those cases had been seen, though nothing was fitted to them. Formation energies were checked only for 8 interstitial 3d metals in Si, and were 0.43 eV (16%) from measured ones on average, and mostly too low.", "formation_energies": "They are VASP's, all raised by 0.07 eV, which is our DFT code's difference from it on single points at a charge of −1, each with its own elements. That is because VASP's PAW files here are lighter."}, "values": {"host_band_gap_in_HSE06_eV": 1.09, "stable_charges": [0, -1, -2], "further_charges_may_be_stable": true, "transition_levels": [{"charges": "0/-1", "above_valence_band_eV": null, "below_conduction_band_eV": null}, {"charges": "-1/-2", "above_valence_band_eV": 0.9, "below_conduction_band_eV": 0.19}], "formation_energy_with_fermi_level_at_valence_band_top_eV": {"0": 2.58, "-1": 3.0, "-2": 3.9, "-3": 5.34}, "formation_energy_with_fermi_level_in_mid_gap_eV": 2.45, "growth_for_these_energies": {"favours_the_defect": "most", "chemical_potentials_from_elements_at_0_K_eV": {"Pd": -1.36, "Al": -0.48}, "in_equilibrium_with": ["elemental Sb", "solid AlSb from the Materials Project", "solid PdAl from the Materials Project"]}, "unpaired_electrons": {"0": 1, "-1": 2, "-2": 1}}, "bader_charges": {"method": "Bader's partition of r²SCAN+rVV10's density in our DFT code, on VASP's structures and spins, in units of e. They are usually much smaller than formal charges.", "by_the_cell's_charge": {"0": {"guest": -0.44, "atom_that_it_replaces": 1.84, "nearest_neighbours": [{"element": "Sb", "count": 4, "mean_charge": -0.52, "in_the_perfect_crystal": -1.12}]}, "−1": {"guest": -0.44, "atom_that_it_replaces": 1.84, "nearest_neighbours": [{"element": "Sb", "count": 4, "mean_charge": -0.58, "in_the_perfect_crystal": -1.12}]}, "−2": {"guest": -0.51, "atom_that_it_replaces": 1.84, "nearest_neighbours": [{"element": "Sb", "count": 4, "mean_charge": -0.61, "in_the_perfect_crystal": -1.12}]}}}, "second_code": {"method": "Our DFT code repeated the stable states in r²SCAN+rVV10 as single points on VASP's structures and spins, with its own PAW files and its own energies of the elements. It then searched each for a lower electronic state, with the spin free and the atoms held. The structures, the band edges, any change in a larger supercell and any hydrogen-like estimate are taken from the first calculation, so those aren't checked.", "levels_above_valence_band": {"(−1/−2)": {"VASP_eV": 0.9, "difference_as_percent_of_the_gap": 0.4}}, "formation_energy_from_the_elements_in_mid_gap": {"dft_eV": 1.57, "difference_as_percent": 4.4}, "search_by_charge": {"0": "It found no state more than 0.05 eV lower.", "−1": "It found no state more than 0.05 eV lower.", "−2": "It found no state more than 0.05 eV lower."}}}, "HSE06": {"method": {"name": "HSE06 supercell at one k-point, with the atoms relaxed from where r²SCAN+rVV10 left them after a search in PBEsol, and corrected for its size, with r²SCAN+rVV10's changes of energy in a larger supercell of 96 atoms at four k-points", "program": "Our DFT code, after the semilocal runs in VASP 6.6.1, with our own scripts for the search, the relaxations and the size correction", "known_error": "As it's run here, against 33 measured levels of 4d and 5d metals on a site (21 in Si or Ge), this method was 0.12 eV off on average, or 10% of the gap (32% at worst), and mostly too high, where guessing mid-gap is 26% off. Any that it didn't find in the gap (6) count as at its edge. That passed our mark. The tests of the method as it's run here weren't blind: the calculation, and our rules for which values count, were refined after results on those cases had been seen, though nothing was fitted to them."}, "values": {"host_band_gap_eV": 1.09, "stable_charges": [0, -1, -2], "further_charges_may_be_stable": true, "transition_levels": [{"charges": "0/-1", "above_valence_band_eV": 0.5, "below_conduction_band_eV": 0.6, "doubt": "Its hole may be widely spread, which in so small a cell makes it too deep"}, {"charges": "-1/-2", "above_valence_band_eV": 0.83, "below_conduction_band_eV": 0.26}]}}, "DD-RSH-CAM": {"method": {"name": "DD-RSH-CAM supercell at one k-point, with the atoms relaxed from where r²SCAN+rVV10 left them after a search in PBEsol, and corrected for its size, with r²SCAN+rVV10's changes of energy in a larger supercell of 96 atoms at four k-points", "program": "Our DFT code, after the semilocal runs in VASP 6.6.1, with our own scripts for the search, the relaxations and the size correction", "known_error": "As it's run here, against 31 measured levels of 4d and 5d metals on a site (21 in Si or Ge), this method was 0.17 eV off on average, or 13% of the gap (32% at worst), and mostly too high, where guessing mid-gap is 25% off. Any that it didn't find in the gap (6) count as at its edge. That passed our mark. It gave no value for 2 more. The tests of the method as it's run here weren't blind: the calculation, and our rules for which values count, were refined after results on those cases had been seen, though nothing was fitted to them."}, "values": {"host_band_gap_eV": 1.16, "stable_charges": [0, -1, -2], "further_charges_may_be_stable": true, "transition_levels": [{"charges": "0/-1", "above_valence_band_eV": 0.51, "below_conduction_band_eV": 0.65, "doubt": "Its hole may be widely spread, which in so small a cell makes it too deep"}, {"charges": "-1/-2", "above_valence_band_eV": 0.86, "below_conduction_band_eV": 0.3}]}}}, "formation_energy_from_the_elements_in_mid_gap": {"about": "The guest comes from its element at 0 K, and any atom that it replaces returns to its own, so no compound limits their chemical potentials. The Fermi level is in the middle of HSE06's gap, and each method has its own lowest charge there. The elements have r²SCAN's structures and magnetic orders in each method, but for weak moments and moves worth under 0.05 eV, and any change that r²SCAN found in a larger supercell is added in each. Unless it's noted otherwise, the r²SCAN and rev-vdW-DF2 values are VASP's, shifted by our DFT code's difference from it on single points in r²SCAN. The HSE06 value comes from the same code and supercells as its levels, with no dispersion forces. The rev-vdW-DF2 value comes from single points in VASP on r²SCAN's structures and spins, at each charge within 0.5 eV of the lowest in r²SCAN. HSE06's and rev-vdW-DF2's formation energies haven't been checked against measurements. HSE06's value rests on elemental Pd, and a hybrid is poorly suited to a metal with partly filled d bands.", "r²SCAN+rVV10": {"program": "VASP, shifted towards our DFT code", "charge": -1, "energy_eV": 1.57}, "HSE06": {"program": "our DFT code", "charge": -1, "energy_eV": 1.32, "by_charge_with_fermi_level_at_valence_band_top_eV": {"0": 1.37, "−1": 1.87, "−2": 2.7}}, "rev-vdW-DF2": {"program": "VASP, shifted towards our DFT code", "charge": -1, "energy_eV": 1.37}, "agreement": {"on_the_sign": "they agree", "spread_eV": 0.25, "spread_as_percent_of_the_mean_size": 18}}, "explaining_quantities": {"about": "These are for the first supercell, and the charges that came out stable, except those whose energy is only an estimate. Each functional relaxes from the last one's structure, and stops once it's predicted to gain under 8 meV more (16 in r²SCAN, after its first step), so distances may be a few hundredths of an Å off its own minimum, or still the last one's. One k-point can split bonds that should be equal, by as much as 6% for a soft centre in a narrow gap, and so a splitting of that size doesn't show a real distortion. A guest's move off its site may be false too. Orbitals are Kohn–Sham ones at the supercell's one k-point, which misses the band edges, and count from that functional's own valence-band top with no correction for the cell's charge, so they aren't transition levels. The nearest atoms needn't all be bonded.", "host_band_edges_on_r²SCAN+rVV10's_structure_with_the_mean_potentials_aligned": {"r²SCAN+rVV10": {"valence_band_top_eV": 0.0, "conduction_band_bottom_eV": 0.73}, "HSE06": {"valence_band_top_eV": -0.23, "conduction_band_bottom_eV": 0.86}}, "host_static_permittivity_in_r²SCAN_principal_values": [13.6, 13.6, 13.6], "r²SCAN+rVV10": {"moments_and_shares": "within VASP's atomic spheres", "nearest_atoms_of_the_replaced_atom_Å": {"Sb": [2.66, 2.66, 2.66, 2.66]}, "by_charge": {"0": {"nearest_atoms_Å": {"Sb": [2.58, 2.58, 2.59, 2.59]}, "guest_off_its_site_Å": 0.09, "largest_move_of_a_host_atom_Å": 0.14, "the_cell's_moment_μB": 1, "moment_on_the_guest_μB": 0.23, "highest_filled_orbital": {"eV": 0.09, "percent_on_the_guest": 30}, "lowest_empty_orbital": {"eV": 0.34, "percent_on_the_guest": 35}}, "-1": {"nearest_atoms_Å": {"Sb": [2.58, 2.58, 2.59, 2.6]}, "guest_off_its_site_Å": 0.09, "largest_move_of_a_host_atom_Å": 0.13, "the_cell's_moment_μB": 2, "moment_on_the_guest_μB": 0.44, "highest_filled_orbital": {"eV": 0.29, "percent_on_the_guest": 24}, "lowest_empty_orbital": {"eV": 0.48, "percent_on_the_guest": 38}}, "-2": {"nearest_atoms_Å": {"Sb": [2.57, 2.57, 2.58, 2.58]}, "guest_off_its_site_Å": 0.04, "largest_move_of_a_host_atom_Å": 0.14, "the_cell's_moment_μB": 1, "moment_on_the_guest_μB": 0.23, "highest_filled_orbital": {"eV": 0.45, "percent_on_the_guest": 30}, "lowest_empty_orbital": {"eV": 0.77, "percent_on_the_guest": 37}}}}, "HSE06": {"moments_and_shares": "Hirshfeld's and Voronoi's, in our DFT code", "nearest_atoms_of_the_replaced_atom_Å": {"Sb": [2.65, 2.65, 2.66, 2.66]}, "by_charge": {"+1": {"is_settled": false, "nearest_atoms_Å": {"Sb": [2.56, 2.57, 2.61, 2.62]}, "guest_off_its_site_Å": 0.18, "largest_move_of_a_host_atom_Å": 0.23, "the_cell's_moment_μB": 0, "highest_filled_orbital": {"eV": -0.32, "percent_on_the_guest": 13}, "lowest_empty_orbital": {"eV": 0.52, "percent_on_the_guest": 16}}, "0": {"nearest_atoms_Å": {"Sb": [2.59, 2.59, 2.59, 2.6]}, "guest_off_its_site_Å": 0.1, "largest_move_of_a_host_atom_Å": 0.14, "the_cell's_moment_μB": 1, "moment_on_the_guest_μB": 0.27, "highest_filled_orbital": {"eV": 0.04, "percent_on_the_guest": 16}, "lowest_empty_orbital": {"eV": 0.6, "percent_on_the_guest": 17}}, "-1": {"nearest_atoms_Å": {"Sb": [2.59, 2.59, 2.6, 2.61]}, "guest_off_its_site_Å": 0.1, "largest_move_of_a_host_atom_Å": 0.13, "the_cell's_moment_μB": 2, "moment_on_the_guest_μB": 0.53, "highest_filled_orbital": {"eV": 0.22, "percent_on_the_guest": 13}, "lowest_empty_orbital": {"eV": 0.82, "percent_on_the_guest": 26}}, "-2": {"nearest_atoms_Å": {"Sb": [2.57, 2.58, 2.59, 2.59]}, "guest_off_its_site_Å": 0.04, "largest_move_of_a_host_atom_Å": 0.14, "the_cell's_moment_μB": 1, "moment_on_the_guest_μB": 0.29, "highest_filled_orbital": {"eV": 0.4, "percent_on_the_guest": 16}, "lowest_empty_orbital": {"eV": 1.12, "percent_on_the_guest": 26}}}}, "DD-RSH-CAM": {"moments_and_shares": "Hirshfeld's and Voronoi's, in our DFT code", "nearest_atoms_of_the_replaced_atom_Å": {"Sb": [2.65, 2.65, 2.65, 2.65]}, "by_charge": {"+1": {"is_settled": false, "nearest_atoms_Å": {"Sb": [2.56, 2.56, 2.6, 2.61]}, "guest_off_its_site_Å": 0.18, "largest_move_of_a_host_atom_Å": 0.24, "the_cell's_moment_μB": 0, "highest_filled_orbital": {"eV": -0.32, "percent_on_the_guest": 12}, "lowest_empty_orbital": {"eV": 0.58, "percent_on_the_guest": 14}}, "0": {"nearest_atoms_Å": {"Sb": [2.58, 2.58, 2.58, 2.59]}, "guest_off_its_site_Å": 0.1, "largest_move_of_a_host_atom_Å": 0.15, "the_cell's_moment_μB": 1, "moment_on_the_guest_μB": 0.29, "highest_filled_orbital": {"eV": 0.04, "percent_on_the_guest": 14}, "lowest_empty_orbital": {"eV": 0.65, "percent_on_the_guest": 15}}, "-1": {"nearest_atoms_Å": {"Sb": [2.58, 2.58, 2.6, 2.6]}, "guest_off_its_site_Å": 0.11, "largest_move_of_a_host_atom_Å": 0.13, "the_cell's_moment_μB": 2, "moment_on_the_guest_μB": 0.54, "highest_filled_orbital": {"eV": 0.21, "percent_on_the_guest": 11}, "lowest_empty_orbital": {"eV": 0.9, "percent_on_the_guest": 26}}, "-2": {"nearest_atoms_Å": {"Sb": [2.57, 2.57, 2.59, 2.59]}, "guest_off_its_site_Å": 0.04, "largest_move_of_a_host_atom_Å": 0.14, "the_cell's_moment_μB": 1, "moment_on_the_guest_μB": 0.31, "highest_filled_orbital": {"eV": 0.38, "percent_on_the_guest": 14}, "lowest_empty_orbital": {"percent_on_the_guest": 26}}}}}, "structure": {"host": {"relaxed_in": "r²SCAN+rVV10", "relaxed_by": "our DFT code", "cell": {"a": 4.338, "c": 6.129}, "sites": [["Ga", "1a", 0, 0, 0], ["Al", "1c", 0.5, 0.5, 0.5], ["Sb", "2g", 0, 0.5, 0.2487]], "starting_structure": "an ordered model of a disordered alloy, made by putting other elements into a structure from the Materials Project or the Crystallography Open Database and relaxing it with the learned potential PET-OMat"}, "defect_in_r²SCAN+rVV10": {"supercell_vectors_Å": [[-4.338, -8.677, -6.129], [4.338, -8.677, 6.129], [-8.677, 4.338, 6.129]], "the_16_nearest_atoms_from_the_guest_by_charge_Å": {"0": [["Sb", 2.21, 0.02, -1.33], ["Sb", -2.2, 0.02, -1.35], ["Sb", 0.01, 2.04, 1.58], ["Sb", 0.02, -2.04, 1.59], ["Ga", 2.18, -2.12, -2.93], ["Ga", 2.19, 2.14, -2.93], ["Ga", -2.18, -2.11, -2.95], ["Ga", -2.2, 2.13, -2.96], ["Al", 0.02, -4.28, 0.06], ["Al", -0.02, 4.29, 0.06], ["Ga", -2.15, 2.15, 3.11], ["Ga", -2.14, -2.15, 3.12], ["Ga", 2.16, 2.16, 3.11], ["Ga", 2.16, -2.16, 3.13], ["Al", -4.41, 0.01, 0.06], ["Al", 4.44, 0.0, 0.06]], "-1": [["Sb", 2.21, 0.0, -1.33], ["Sb", -2.2, 0.0, -1.35], ["Sb", 0.01, 2.08, 1.55], ["Sb", 0.02, -2.08, 1.55], ["Ga", 2.18, 2.13, -2.91], ["Ga", 2.19, -2.12, -2.92], ["Ga", -2.2, 2.12, -2.93], ["Ga", -2.2, -2.11, -2.94], ["Al", 0.02, -4.32, 0.09], ["Al", -0.04, 4.32, 0.1], ["Ga", -2.12, 2.16, 3.11], ["Ga", -2.13, -2.16, 3.11], ["Ga", 2.14, 2.18, 3.11], ["Ga", 2.13, -2.18, 3.12], ["Al", -4.41, 0.01, 0.07], ["Al", 4.43, 0.0, 0.07]], "-2": [["Sb", 0.0, -2.03, 1.58], ["Sb", 0.01, 2.04, 1.57], ["Sb", -2.12, -0.01, -1.47], ["Sb", 2.13, 0.01, -1.46], ["Al", 0.01, -4.23, 0.07], ["Al", -0.02, 4.24, 0.06], ["Ga", 2.2, 2.11, -3.02], ["Ga", -2.21, -2.12, -3.02], ["Ga", -2.22, 2.1, -3.02], ["Ga", 2.23, -2.11, -3.02], ["Al", -4.32, -0.01, -0.03], ["Al", 4.33, 0.02, -0.01], ["Ga", -2.12, 2.19, 3.09], ["Ga", 2.13, -2.19, 3.11], ["Ga", -2.13, -2.19, 3.11], ["Ga", 2.13, 2.22, 3.1]]}}}, "notes": {"on all the methods": ["Charges from +1 to −3 were calculated, in a supercell of 48 atoms whose images lie 11.5 Å apart. There, at one mean-value k-point, away from Γ, VASP relaxed 46 defect structures with PBEsol, and then, with r²SCAN+rVV10, the best at each charge that the defect held. A relaxation stops, often at its first step in the second functional, once it is predicted to gain under 4 meV more in the first or 8 meV in the second (16 after its first step), and that gain is counted. One that runs out of steps may have up to 50 meV left. The size correction (after Kumagai and Oba) uses a static permittivity of 13.6. Of the structures in PBEsol, 28 began from random distortions, at charges of +1, 0, −1, −2 and −3. Where PBEsol left other forms near the best there, the lowest few were relaxed in r²SCAN+rVV10 too. That stage found no clearly lower state that is counted. Since the first supercell's size can decide between close structures, one more of them, at a charge of 0, was relaxed in r²SCAN+rVV10 in a larger one too. No clearly lower state came of that.", "Only the nearest neighbours are listed, so longer bonds may be left out.", "Every value leaves out spin–orbit coupling, which in r²SCAN+rVV10 narrows the host's gap by 0.21 eV (28%).", "The host was relaxed with its symmetry kept. On a coarser k-mesh that both codes took, VASP's gap with the supercell's PAW files differs from our DFT code's in HSE06 by +0.032 eV (+2.9%), and in DD-RSH-CAM by +0.132 eV (+11.2%). The conduction-band bottom is set by our DFT code's gap, so depths below it from VASP's cells would change by as much against VASP's own.", "DD-RSH-CAM's share of exact exchange comes from the electronic permittivity in r²SCAN, and wasn't made self-consistent. Fitted to the screening in the random-phase approximation on r²SCAN's bands, its inverse range is 1.15 Å⁻¹.", "The search can still miss a lower structure. In 91 settled defects of a random sample, twelve further random starting structures at each charge that they held lowered the least energy at some Fermi level by over 0.1 eV in 11, in r²SCAN's first supercell. The median of those falls was 0.4 eV (17% of the gap), and the largest 1.9 eV. Counting unstable charges too, 27 of 424 states fell by over 0.1 eV. This record's values include no such further random structures.", "To scale any error here, 0.1 eV is 9.1% of this crystal's gap in HSE06. The tests and other runs of ours that the methods' notes cite mostly used earlier builds of the programs."], "on r²SCAN+rVV10": ["Aligned by the mean electrostatic potential, HSE06's valence-band top lies 0.23 eV below r²SCAN+rVV10's, and its conduction-band bottom 0.13 eV above r²SCAN+rVV10's, whose gap is 0.73 eV with the supercell's settings. Unless it is said below, a deep level stays put while those edges move, so its depth changes by that edge's shift.", "With r²SCAN+rVV10, VASP also relaxed the states that are stable or nearly so in a larger supercell, of 96 atoms whose images lie 15.0 Å apart, and corrected them likewise. That changed their energies by +0.12 eV at 0, +0.12 eV at −1 and +0.10 eV at −2. In that cell they and the perfect crystal were last relaxed with four k-points in place of one, which by itself changed their energies by up to 0.07 eV, except that a state with a trapped or a widely spread carrier kept one, and takes that change from a state without it. The results include those changes, while the structures and the relaxation that follows a capture are the first cell's. Any other charge takes the change of the nearest one that was repeated. Counting from the valence-band top, the first cell alone gave (0/−1) at 0.42 eV; (−1/−2) at 0.92 eV. Not all of that is settled. A still larger cell might move the formation energy by up to as much again, either way.", "At a charge of 0 the hole has a wide orbital made of the band's own states, so that hole's energy is counted from the valence-band top, and moves with it from r²SCAN to HSE06. It isn't clear whether one of its orbitals shifts with a band edge from r²SCAN to HSE06, which leaves its donor level (between 0.78 and 1.09 eV below the conduction-band bottom) and its acceptor level (between 0.19 and 0.65 eV above the valence-band top) unsettled.", "At a charge of −1, with two unpaired electrons and 37% of the atoms' spin on one Pd, it has 4 Sb at 2.59 Å, where Al had 4 Sb at 2.66 Å. At a charge of −2, with one unpaired electron and 38% of the atoms' spin on one Pd, it has 4 Sb at 2.57 Å, where Al had 4 Sb at 2.66 Å. At a charge of 0, with one unpaired electron and 38% of the atoms' spin on one Pd, it has 4 Sb at 2.58 Å, where Al had 4 Sb at 2.66 Å.", "These energies put the crystal 4 meV per atom above its competing phases of other formulas, which is within the functional's error, so it is taken as level with them, which narrows the chemical potentials' range or fixes them.", "The following capture's numbers are only for information, and aren't settled, since a carrier has a wide orbital, which so small a cell confines. At a charge of 0 the defect can capture an electron from the conduction-band bottom, which frees 0.67 eV. The atoms then move, by 1.4 amu^½ Å in mass-weighted distance, and give 0.06 eV to phonons, so the emission peaks at 0.61 eV. They relax too little within the cell for the phonons' energy to be told from noise, but by a classical estimate the band is 0.13 eV wide at half its height at 300 K. As it came, that energy is 28 meV, for a Huang–Rhys factor of 2.2, which is only for information. The two states' parabolas cross 1.5 eV up, which is the classical barrier to capture without light. Any error in HSE06's gap passes into these energies.", "Where Pd has a partly filled d or f shell, its levels are less sure, since r²SCAN misplaces such a shell. That near the conduction-band bottom, and at so high a charge, (−1/−2) may not lie in the gap at all, given the error of the correction for the cell's size.", "These further numbers aren't settled. A state at a charge of +1 isn't counted, since a carrier is too loosely held for this method to be trusted on its energy. If it is counted, then by r²SCAN+rVV10's own states, at +1, 0, −1, −2 and −3, (+1/0) lies 0.08 eV above the valence-band top. A carrier in a wide orbital is counted from its band edge there, and moves with it from r²SCAN to HSE06. The energy of so spread a hole depends on the cell. At its one k-point, the perfect crystal's highest filled level lies 0.16 eV below the valence-band top.", "These numbers aren't settled, and are only for information. Counted from the valence-band top, the runs put the level (0/−1) at 0.42 eV.", "The chemical potentials rest on energies at 0 K in r²SCAN+rVV10, by our DFT code, of the elements, the host and any competing phases, each relaxed within its symmetry and searched for lower magnetic states in small cells. Those phases were picked from lists of known and predicted crystals by earlier calculations and learned potentials' estimates, so one may have been missed. Unmeasured cells that seem to be only the host with a little of the guest weren't counted."], "on HSE06": ["Our DFT code then relaxed the perfect cell and seven of the defect's structures in HSE06, on the same lattice but without dispersion forces. The perfect cell's atoms moved by up to 0.01 Å, which gained 0.00 eV, and the defect's structures were given the same moves beforehand. The valence-band top and the gap of 1.09 eV are HSE06's by our DFT code for the crystal's own cell, whose atoms were relaxed likewise, but on a k-mesh and with its symmetry kept. That hardly changed the gap.", "A carrier is widely spread in the hybrid. In so small a cell such a hole's exchange with itself and the size correction tend to make its level too deep, and it may really be shallow. The levels beside a charge of +1 aren't settled.", "A charge of +1 isn't counted, since its last carriers are probably the band's own, which only so small a cell holds near the defect.", "At each structure's end our DFT code searched for a lower electronic state, with the net spin free. The atoms were held in that search, so it can miss a state that is lower only once they have moved. For the states that count it found none more than 0.03 eV lower.", "With r²SCAN+rVV10, VASP also relaxed the states that are stable or nearly so in a larger supercell, of 96 atoms whose images lie 15.0 Å apart, and corrected them likewise. That changed their energies by +0.12 eV at 0, +0.12 eV at −1 and +0.10 eV at −2. In that cell they and the perfect crystal were last relaxed with four k-points in place of one, which by itself changed their energies by up to 0.07 eV, except that a state with a trapped or a widely spread carrier kept one, and takes that change from a state without it. HSE06 wasn't run in that cell, and its energies at those charges are given the same changes. Any other charge takes the change of the nearest one that was repeated.", "As the Fermi level rises through the gap, the defect's charge seems to go from +1 to 0, then −1, then −2. (+1/0) isn't settled, and came out 0.19 eV above the valence-band top and 0.90 eV below the conduction-band bottom. (0/−1) lies 0.50 eV above the valence-band top and 0.60 eV below the conduction-band bottom. (−1/−2) lies 0.83 eV above the valence-band top and 0.26 eV below the conduction-band bottom.", "Counting from the valence-band top, the study from r²SCAN+rVV10's energies, in the same gap, has (0/−1) at 0.42 eV; (−1/−2) at 0.90 eV. Not all of that study's levels are settled.", "At a charge of −1, with two unpaired electrons and 50% of the atoms' spin on one Pd and two Sb, it has 4 Sb at 2.60 Å, where Al had 4 Sb at 2.66 Å. At a charge of 0, with one unpaired electron and 40% of the atoms' spin on one Pd and one Sb, it has 4 Sb at 2.59 Å, where Al had 4 Sb at 2.66 Å. At a charge of −2, with one unpaired electron and 60% of the atoms' spin on one Pd and two Sb, it has 4 Sb at 2.58 Å, where Al had 4 Sb at 2.66 Å. At a charge of +1, it has 4 Sb at 2.56 to 2.62 Å, where Al had 4 Sb at 2.66 Å.", "The defect's own relaxation in HSE06 gained 0.01 eV at +1, 0.01 eV at 0, 0.01 eV at −1, 0.01 eV at −2 and 0.01 eV at −3. At a charge of +1 a carrier has a wide orbital, which in so small a cell gains up to 0.09 eV too much by exchange with itself, so it may be bound that much less.", "The following capture's numbers are only for information, and aren't settled, since a carrier has a wide orbital, which so small a cell confines. At a charge of 0 the defect can capture an electron from the conduction-band bottom, which frees 0.60 eV. The atoms then move, by 1.6 amu^½ Å in mass-weighted distance, and give 0.07 eV to phonons, so the emission peaks at 0.52 eV. They relax too little within the cell for the phonons' energy to be told from noise, but by a classical estimate the band is 0.15 eV wide at half its height at 300 K. As it came, that energy is 27 meV, for a Huang–Rhys factor of 2.8, which is only for information. The two states' parabolas cross 0.91 eV up, which is the classical barrier to capture without light. Any error in HSE06's gap passes into these energies.", "Where Pd has a partly filled d or f shell, its levels are less sure, since its starting structures and spins come from semilocal functionals, and a hybrid too can misplace such a shell. That near the conduction-band bottom, and at so high a charge, (−1/−2) may not lie in the gap at all, given the error of the correction for the cell's size."], "on DD-RSH-CAM": ["Our DFT code then relaxed the perfect cell and seven of the defect's structures in DD-RSH-CAM, on the same lattice but without dispersion forces. The perfect cell's atoms moved by up to 0.02 Å, which gained 0.02 eV, and the defect's structures were given the same moves beforehand. The valence-band top and the gap of 1.16 eV are DD-RSH-CAM's by our DFT code for the crystal's own cell, whose atoms were relaxed likewise, but on a k-mesh and with its symmetry kept. That narrowed the gap by 0.01 eV. DD-RSH-CAM's share of exact exchange falls from 100% at short range to 8% at long range, which is the inverse of the crystal's electronic permittivity, and is half way between at 0.4 Å.", "A carrier is widely spread in the hybrid. In so small a cell such a hole's exchange with itself and the size correction tend to make its level too deep, and it may really be shallow. The levels beside a charge of +1 aren't settled.", "A charge of +1 isn't counted, since its last carriers are probably the band's own, which only so small a cell holds near the defect.", "At each structure's end our DFT code searched for a lower electronic state, with the net spin free. The atoms were held in that search, so it can miss a state that is lower only once they have moved. For the states that count it found none more than 0.03 eV lower.", "With r²SCAN+rVV10, VASP also relaxed the states that are stable or nearly so in a larger supercell, of 96 atoms whose images lie 15.0 Å apart, and corrected them likewise. That changed their energies by +0.12 eV at 0, +0.12 eV at −1 and +0.10 eV at −2. In that cell they and the perfect crystal were last relaxed with four k-points in place of one, which by itself changed their energies by up to 0.07 eV, except that a state with a trapped or a widely spread carrier kept one, and takes that change from a state without it. DD-RSH-CAM wasn't run in that cell, and its energies at those charges are given the same changes. Any other charge takes the change of the nearest one that was repeated.", "As the Fermi level rises through the gap, the defect's charge seems to go from +1 to 0, then −1, then −2. (+1/0) isn't settled, and came out 0.23 eV above the valence-band top and 0.93 eV below the conduction-band bottom. (0/−1) lies 0.51 eV above the valence-band top and 0.65 eV below the conduction-band bottom. (−1/−2) lies 0.86 eV above the valence-band top and 0.30 eV below the conduction-band bottom.", "Counting from the valence-band top, the study from r²SCAN+rVV10's energies, in HSE06's gap of 1.1 eV, has (0/−1) at 0.42 eV; (−1/−2) at 0.90 eV. That puts (0/−1) 0.67 eV and (−1/−2) 0.19 eV below HSE06's conduction-band bottom. Not all of that study's levels are settled.", "At a charge of −1, with two unpaired electrons and 50% of the atoms' spin on one Pd and two Sb, it has 4 Sb at 2.59 Å, where Al had 4 Sb at 2.65 Å. At a charge of 0, with one unpaired electron and 41% of the atoms' spin on one Pd and one Sb, it has 4 Sb at 2.58 Å, where Al had 4 Sb at 2.65 Å. At a charge of −2, with one unpaired electron and 61% of the atoms' spin on one Pd and two Sb, it has 4 Sb at 2.58 Å, where Al had 4 Sb at 2.65 Å. At a charge of +1, it has 4 Sb at 2.56 to 2.61 Å, where Al had 4 Sb at 2.65 Å.", "The defect's own relaxation in DD-RSH-CAM gained 0.01 eV at +1, 0.01 eV at 0, 0.01 eV at −1, 0.01 eV at −2 and 0.01 eV at −3. At a charge of +1 a carrier has a wide orbital, which in so small a cell gains up to 0.14 eV too much by exchange with itself, so it may be bound that much less.", "The following capture's numbers are only for information, and aren't settled, since a carrier has a wide orbital, which so small a cell confines. At a charge of 0 the defect can capture an electron from the conduction-band bottom, which frees 0.65 eV. The atoms then move, by 1.5 amu^½ Å in mass-weighted distance, and give 0.07 eV to phonons, so the emission peaks at 0.58 eV. They relax too little within the cell for the phonons' energy to be told from noise, but by a classical estimate the band is 0.14 eV wide at half its height at 300 K. As it came, that energy is 26 meV, for a Huang–Rhys factor of 2.7, which is only for information. The two states' parabolas cross 1.2 eV up, which is the classical barrier to capture without light. Any error in DD-RSH-CAM's gap passes into these energies.", "Where Pd has a partly filled d or f shell, its levels are less sure, since its starting structures and spins come from semilocal functionals, and a hybrid too can misplace such a shell."]}, "run_times": ["HSE06 single point, with a search for lower states, in our DFT code, 2 runs (48 atoms): 156 to 694 s each on 8 vCPUs (AMD EPYC, Intel Xeon).", "HSE06 relaxation, with a search for lower states, in our DFT code, 8 runs (48 atoms): 271 to 2,531 s each on 8 vCPUs (AMD EPYC, Intel Xeon).", "HSE06 band edges of the host in our DFT code, 2 runs (4 atoms): 12 to 14 s each on 16 vCPUs (Intel Xeon).", "HSE06 relaxation of the host's own cell in our DFT code (4 atoms): 20 s on 8 vCPUs (Intel Xeon).", "DD-RSH-CAM single point, with a search for lower states, in our DFT code, 2 runs (48 atoms): 342 to 845 s each on 8 vCPUs (Intel Xeon).", "DD-RSH-CAM relaxation, with a search for lower states, in our DFT code, 8 runs (48 atoms): 171 to 2,270 s each on 8 vCPUs (AMD EPYC, Intel Xeon).", "DD-RSH-CAM band edges of the host in our DFT code, 2 runs (4 atoms): 16 to 21 s each on 16 vCPUs (Intel Xeon).", "DD-RSH-CAM relaxation of the host's own cell in our DFT code (4 atoms): 11 s on 8 vCPUs (AMD EPYC).", "HSE06 single point of a reference in our DFT code, 2 runs (1 atoms): 7 to 12 s each on 8 vCPUs (AMD EPYC).", "r²SCAN+rVV10 single point, with a search for lower states, in our DFT code, 4 runs (48 atoms): 76 to 189 s each on 8 vCPUs (Intel Xeon).", "r²SCAN+rVV10 single point of a reference in our DFT code, 2 runs (1 atoms): 4 s each on 8 vCPUs (AMD EPYC, Intel Xeon)."]}